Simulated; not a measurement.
{"formula": "Ce2PdGa12", "space_group": "P4/nbm", "property": "a calculation that gave no result", "of": {"calculation": "a sum over the Fermi surface"}, "method": {"name": "a sum over the Fermi surface, for the crystal as relaxed in r²SCAN", "program": "dft"}, "notes": ["The remaining notes are on the crystal's structure and ground state.", "r²SCAN leaves the 4f electron of trivalent Ce at the Fermi level, which can make an insulator a metal. A partly filled 4f shell has several states in r²SCAN, and a calculation can end in one that is up to 0.1 eV per atom above the lowest.", "r²SCAN can give a metal moments that are too large, or that the real one lacks, and can choose the wrong order."], "structure": {"origin_choice": 2, "cell": {"a": 6.112, "c": 15.432}, "sites": [["Ce", "4h", 0.75, 0.25, 0.2448], ["Pd", "2c", 0.75, 0.25, 0], ["Ga", "4g", 0.25, 0.25, 0.1842], ["Ga", "4g", 0.25, 0.25, 0.3428], ["Ga", "8m", 0.0002, 0.9998, 0.0881], ["Ga", "8m", 0.0707, 0.9293, 0.5712]], "relaxed_in": "r²SCAN", "starting_structure": "a measured one from the Crystallography Open Database"}, "ground_state": {"method": "r²SCAN", "program": "dft", "energy_above_hull_meV_per_atom": 3, "magnetic_order": "antiferromagnetic"}, "notes_on_the_results": {"notes": ["It was stopped before it finished."]}, "run_times": {"this_calculation": ["r²SCAN single point with band energies, 28 runs (60 atoms, 100 k-points, spin-polarised): from 19 min (bands at 17 k-points) to 75 min (bands at 262 k-points) on 16 vCPUs, summing to 19 h.", "r²SCAN single point with band energies, 30 runs (60 atoms, 100 k-points, spin-polarised): from 15 min (bands at 17 k-points) to 95 min (bands at 201 k-points) on 32 vCPUs, summing to 20 h.", "BoltzTraP2, band interpolation and Boltzmann transport, 5 runs (60 atoms): from 3 s (46 bands, 17 irreducible k-points) to 17 s (46 bands, 605 irreducible k-points) on 4 vCPUs (AMD EPYC), summing to 36 s.", "Together these used 953 vCPU-hours."]}}